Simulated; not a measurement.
{"formula": "Sc5Si2Te", "space_group": "I4/mcm", "property": "electric field gradients and quadrupole couplings", "method": {"name": "r²SCAN", "program": "dft", "known_error": "In our tests on 74 crystals, none a known magnet or with a U, 83 quadrupole couplings lay typically 10% from the measured ones, but small ones can be far off, and in four salts with nearly degenerate d orbitals Fe's Mössbauer splittings were mostly 1.6 to 3 times too large."}, "notes": ["The gradients are for atoms at rest. Vzz is the tensor's principal value of largest size. A coupling is the size of eQVzz/h, for the isotope's tabulated quadrupole moment Q (Stone, IAEA, INDC(NDS)-0833, 2021). A site's number counts its element's sites in the structure's order.", "Spin–orbit coupling is left out, which can move the gradients at and beside Te. In our tests it moved some heavy elements' by next to nothing, and Bi's in Bi₂Se₃ by over half.", "The gradients are those of the magnetic state, whose order, uneven filling of the orbitals or slight distortion can give a site a gradient or an asymmetry that the structure's symmetry forbids. Where it makes a site's atoms differ, the largest is given. An NQR line leaves out the hyperfine field of that order, which would split it.", "The remaining notes are on the crystal's structure and ground state.", "r²SCAN can give a metal moments that are too large, or that the real one lacks, and can choose the wrong order."], "caution": "Some of these results are doubtful; see the notes after them.", "structure": {"cell": {"a": 7.129, "c": 13.013}, "sites": [["Sc", "4c", 0, 0, 0], ["Sc", "16l", 0.1642, 0.6642, 0.1405], ["Si", "8h", 0.3683, 0.8683, 0], ["Te", "4a", 0, 0, 0.25]], "relaxed_in": "r²SCAN", "starting_structure": "a calculated one from the Alexandria database"}, "values": {"sites": {"Sc1": {"Vzz_1e21_V_per_m2": 6.71, "asymmetry": 0.0, "Vzz_axis": "along c", "isotope": "45Sc", "quadrupole_coupling_size_MHz": 35.7, "highest_NQR_line_MHz": 7.65}, "Sc2": {"Vzz_1e21_V_per_m2": 1.82, "asymmetry": 0.56, "Vzz_axis": "at right angles to c", "isotope": "45Sc", "quadrupole_coupling_size_MHz": 9.69, "highest_NQR_line_MHz": 2.01}, "Si": {"Vzz_1e21_V_per_m2": 2.72, "asymmetry": 0.33}, "Te": {"Vzz_1e21_V_per_m2": 6.54, "asymmetry": 0.0}}}, "ground_state": {"method": "r²SCAN", "program": "dft", "energy_above_hull_meV_per_atom": 46, "magnetic_order": "ferromagnetic"}, "notes_on_the_results": {"notes": ["At Si and Te, a coarser mesh of k-points may change the gradient by up to a quarter, or by 0.04 × 10²¹ V/m² where it is small."]}, "run_times": {"this_property": ["r²SCAN single point with electric field gradients, 2 runs (16 atoms, spin-polarised): 30 s (288 k-points) and 36 s (600 k-points) on 16 vCPUs (AMD EPYC)."]}}